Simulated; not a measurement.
{"formula": "C7H14N2O4", "space_group": "P-1", "property": "orbital make-up of the electronic states", "method": {"name": "r²SCAN+rVV10, with Löwdin's projections of the states", "program": "our DFT code", "known_error": "In our tests on 61 crystals, our DFT code and VASP agreed within 0.05 eV on a centre and 1 point on a share nine times in ten, but another choice of orbitals often changes a share by 10 to 60% of itself, and typically moves a centre by 0.1 eV, or by 0.3 for an early metal's d and 0.7 for a metal's p."}, "notes": ["Our DFT code projects the states on free atoms' orbitals, made orthogonal by Löwdin's method, and our own script averages over energy, so counts and shares are approximate.", "A shell's centre is the mean energy of the middle 80% of its filled states, over all its element's atoms, and its marks are the means around their 10% and 90% points. Its count includes its share of the bonds, so a formally empty shell has one too.", "Energies are from the valence-band top, and states are counted down to −12 eV. A shell may have gaps between its marks, so its centre is a mean and needn't be a level. Weight in a distant band can pull a mark far out, and the centre too.", "The shares of the highest filled and the lowest empty state are means over any states that are degenerate with them. Those within 0.3 eV can differ, since a flatter band nearby can outweigh that state.", "The rest of the states lies in shells that aren't named, such as most elements' outer s, or in no orbital, as between the atoms.", "The remaining notes are on the crystal's structure and ground state.", "In a crystal of molecules, the gap in r²SCAN+rVV10 was typically 35 to 45% narrower than by G₀W₀ in our tests."], "caution": "Some of these results are doubtful; see the notes after them.", "structure": {"cell": {"a": 7.296, "b": 8.163, "c": 8.73, "alpha": 114.78, "beta": 105.09, "gamma": 94.34}, "sites": [["C", "2i", 0.0194, 0.2191, 0.3693], ["C", "2i", 0.0244, 0.7358, 0.3763], ["C", "2i", 0.168, 0.3558, 0.5041], ["C", "2i", 0.2569, 0.5164, 0.8401], ["C", "2i", 0.2785, 0.9764, 0.6462], ["C", "2i", 0.3651, 0.9516, 0.1885], ["C", "2i", 0.445, 0.9065, 0.7283], ["H", "2i", 0.0123, 0.8444, 0.7731], ["H", "2i", -0.0129, 0.1834, 0.9736], ["H", "2i", 0.0869, 0.7498, 0.2817], ["H", "2i", 0.1889, 0.1438, 0.0283], ["H", "2i", 0.2081, 0.6462, 0.8744], ["H", "2i", 0.2419, 0.4636, 0.9327], ["H", "2i", 0.2506, 0.0957, 0.7493], ["H", "2i", 0.2914, 0.4354, 0.5019], ["H", "2i", 0.2686, 0.4353, 0.2022], ["H", "2i", 0.3122, 0.014, 0.5493], ["H", "2i", 0.3724, 0.6403, 0.2871], ["H", "2i", 0.4067, 0.5362, 0.8415], ["H", "2i", 0.4152, 0.8735, 0.8296], ["H", "2i", 0.4642, 0.78, 0.6253], ["O", "2i", 0.1249, 0.2353, 0.0017], ["O", "2i", 0.2347, 0.958, 0.0638], ["O", "2i", 0.3452, 0.8377, 0.2471], ["O", "2i", 0.3681, 0.5323, 0.3082], ["N", "2i", 0.0981, 0.8359, 0.5528], ["N", "2i", 0.1375, 0.3806, 0.6609]], "relaxed_in": "r²SCAN+rVV10", "starting_structure": "a measured one from the Crystallography Open Database"}, "values": {"filled_shells": {"C 2p": {"electrons_per_atom": 2.7, "centre_eV": -4.92, "lower_mark_eV": -8.8, "upper_mark_eV": -1.0}, "H 1s": {"electrons_per_atom": 0.6, "centre_eV": -5.6, "lower_mark_eV": -9.3, "upper_mark_eV": -2.7}, "O 2p": {"electrons_per_atom": 4.9, "centre_eV": -2.7, "lower_mark_eV": -6.8, "upper_mark_eV": -0.2}, "N 2p": {"electrons_per_atom": 3.1, "centre_eV": -5.87, "lower_mark_eV": -10.6, "upper_mark_eV": -1.5}}, "shares_within_0.3_eV_of_the_valence_band_top_percent": {"O 2p": 77, "C 2p": 18, "N 2p": 2, "H 1s": 1, "the rest": 2}, "shares_within_0.3_eV_of_the_conduction_band_bottom_percent": {"C 2p": 54, "N 2p": 34, "H 1s": 5, "O 2p": 1, "the rest": 7}, "shares_of_the_highest_filled_state_percent": {"O 2p": 92, "C 2p": 5, "H 1s": 1, "the rest": 2}, "shares_of_the_lowest_empty_state_percent": {"C 2p": 54, "N 2p": 33, "H 1s": 5, "O 2p": 1, "the rest": 7}}, "ground_state": {"method": "r²SCAN+rVV10", "program": "our DFT code", "energy_above_hull_meV_per_atom": 138, "magnetic_order": "none"}, "notes_on_the_results": {"notes": ["What a shell has below the lowest energy that is counted, as in the 2s bands of N, O and F, is left out, so its count can be short. That limit may run through a band here, so the marks and centres of N 2p may depend on it.", "The remaining notes are on the crystal's structure and ground state.", "Its volume ends 6% smaller than in the measured structure from which it began. The calculation leaves out thermal and zero-point expansion."]}, "run_times": {"this_property": ["Our DFT code, r²SCAN+rVV10 single point with density of states (54 atoms, 4×4×4 k-mesh, 8×8×8 k-mesh for the density of states): 62 s on 16 vCPUs (AMD EPYC)."]}}